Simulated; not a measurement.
{"formula": "BaNbF7", "space_group": "P2_1/m", "property": "dielectric response", "method": {"name": "r²SCAN perturbation theory, at 0 K", "program": "dft", "known_error": "In our tests against measurements, in r²SCAN, electronic permittivities under 5, in transition metals' compounds, were typically 10% off (4 crystals), and static ones under 20 were 4% off (85, mostly measured at room temperature)."}, "notes": ["The indices and the reflectance, at normal incidence, hold well below the gap and above the vibrations, and the polarisability is by Clausius and Mossotti's relation. A single permittivity is a mean over directions, and the single index and the reflectance follow from the mean electronic permittivity. The principal indices are listed lowest first, and the birefringence is their spread.", "Tensors have x along a and y in the plane of a and b, and a Born tensor is that of the atom at its site's listed position, with a row for each direction of the field. An element's sites are numbered in the structure's order.", "The listed frequencies are harmonic, at Γ and transverse, with each degenerate set given once. Stability away from Γ wasn't calculated.", "The remaining notes are on the crystal's structure and ground state.", "The gap of a halide in r²SCAN is typically 25 to 35% too narrow, by our tests."], "caution": "The crystal's structure or ground state is in some doubt; see the notes after the results.", "values": {"static_permittivity": 8.77, "electronic_permittivity": 2.48, "ionic_permittivity": 6.3, "refractive_index": 1.57, "principal_refractive_indices": [1.563, 1.563, 1.596], "birefringence": 0.033, "reflectance_below_the_gap": 0.05, "electronic_polarisability_Å3_per_formula_unit": 10.3, "static_permittivity_tensor": [[8.76, 0, -0.13], [0, 9.27, 0], [-0.13, 0, 8.29]], "electronic_permittivity_tensor": [[2.45, 0, 0.03], [0, 2.44, 0], [0.03, 0, 2.54]], "born_charges_e": [{"site": "Ba", "mean": 2.91, "tensor": [[2.8, 0, -0.05], [0, 2.89, 0], [0.11, 0, 3.04]]}, {"site": "Nb", "mean": 5.11, "tensor": [[5.06, 0, 0.29], [0, 4.94, 0], [0.09, 0, 5.33]]}, {"site": "F1", "mean": -1.1, "tensor": [[-1.41, 0, 0.69], [0, -0.53, 0], [0.76, 0, -1.36]]}, {"site": "F2", "mean": -1.16, "tensor": [[-1.07, 0, 0.52], [0, -0.62, 0], [0.5, 0, -1.78]]}, {"site": "F3", "mean": -1.15, "tensor": [[-0.93, 0, -0.66], [0, -0.58, 0], [-0.64, 0, -1.95]]}, {"site": "F4", "mean": -1.2, "tensor": [[-1.17, -0.58, -0.43], [-0.55, -1.37, -0.29], [-0.4, -0.25, -1.07]]}, {"site": "F5", "mean": -1.1, "tensor": [[-1.05, -0.75, 0.04], [-0.75, -1.68, 0.05], [-0.01, -0.05, -0.57]]}], "infrared_active_frequencies_cm-1": [72, 74, 81, 101, 113, 141, 143, 148, 259, 284, 285, 289, 304, 315, 336, 339, 373, 416, 427, 466, 509, 577, 585, 636], "permittivity_that_each_adds": [0.62, 0.72, 0.86, 1.46, 0.0, 0.18, 0.3, 0.67, 0.0, 0.09, 0.05, 0.09, 0.05, 0.05, 0.1, 0.02, 0.01, 0.08, 0.03, 0.1, 0.36, 0.24, 0.2, 0.01], "other_optical_frequencies_cm-1": [33, 55, 72, 76, 80, 88, 98, 111, 114, 129, 150, 241, 276, 278, 298, 305, 319, 341, 363, 372, 425, 436, 449, 529, 566, 599, 637], "highest_polar_longitudinal_frequency_cm-1": 671}, "structure": {"cell": {"a": 4.989, "b": 7.508, "c": 7.003, "beta": 94.12}, "sites": [["Ba", "2e", 0.0343, 0.25, 0.313], ["Nb", "2e", 0.4566, 0.25, 0.7832], ["F", "2e", 0.1582, 0.25, 0.9426], ["F", "2e", 0.5787, 0.25, 0.5182], ["F", "2e", 0.6254, 0.25, 0.0447], ["F", "4f", 0.1967, 0.0797, 0.6466], ["F", "4f", 0.3336, 0.5364, 0.2112]], "relaxed_in": "r²SCAN", "starting_structure": "a guess, made by putting other elements into a known structure and scaling its cell"}, "ground_state": {"method": "r²SCAN", "program": "dft", "energy_above_hull_meV_per_atom": 8, "magnetic_order": "none"}, "notes_on_the_results": {"notes": ["Of the 6.30 that the ions add to the mean permittivity, 1.46 comes from the vibration at 101 cm⁻¹ (kinetic energy 53% Ba and 39% F), 0.86 from that at 81 cm⁻¹ (77% F and 21% Ba) and 0.72 from that at 74 cm⁻¹ (76% F and 20% Ba). The lowest vibration that adds 0.1 or more is at 72 cm⁻¹ (87% F and 12% Ba), and adds 0.62. The polar vibrations' mean frequency, weighted by what each adds and taken over inverse squares, is 103 cm⁻¹.", "The lowest optical vibration's kinetic energy is 88% F, and the highest one's 100% F.", "The structure's symmetry forbids piezoelectricity.", "The remaining notes are on the crystal's structure and ground state.", "The crystal lies 8 meV per atom above another structure of this formula, one built by analogy with a form of BaTaF₇, in space group Pa-3."]}, "run_times": {"this_property": ["r²SCAN DFPT Γ-point phonons, permittivity and Born charges with their ground state (18 atoms, 45 k-points, further k-points of its own for the field's response): 34 s on 16 vCPUs (AMD EPYC)."]}}